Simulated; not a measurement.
{"step": "NH3* + O* → NH2* + OH*", "face": "Rh(100)", "about": "Part of a network of reactions for the thermal atomic layer deposition of Rh on itself. The slab was cut from the crystal at rev-vdW-DF2's lattice (a = 3.811 Å), and is 7.6 Å thick, with its lowest 60% of atoms held. In rev-vdW-DF2 its surface energy is 14% above that of the lowest face that was tried, (111). In rev-vdW-DF2's tests of this slab with Cl, CO and an adatom, a finer k-mesh than the energies' moved an energy of adsorption by up to 0.01 eV (0.6%), a wider cell (where the site was the same) by 0.007 eV (0.4%), and more held layers by 0.02 eV (1.1%), where the percentages are of those energies' mean size.", "method": "Plane-wave PAW DFT in our DFT code. rev-vdW-DF2 made the structures and vibrations, from starts that learned potentials proposed, and r²SCAN+rVV10, optB88-vdW and RPBE are single points on those structures. optB88-vdW is close kin to rev-vdW-DF2, so their agreement shows little, and RPBE has no dispersion, so it binds large fragments too weakly. A star marks what is adsorbed. Each fragment is alone in its cell on a clean face, where a film that grows is crowded and rough. Energies are electronic, with no zero-point energy unless they say so. The slab is Rh80, with its lowest 48 atoms held, in a cell of 1.16 nm² by 22.5 Å, with a dipole correction. Its k-mesh is 2×2 shifted for structures and 3×3 for energies, which are extrapolated from a Gaussian smearing of 0.2 eV. Each energy had a search for lower electronic states. rev-vdW-DF2's also tested for a magnet, and the other methods have spin only where it found one. Wavenumbers are with the slab held still, so by the reduced mass the stretch of a bond to one of its atoms is too low, by up to about half where that atom is much the lighter. Reactants and products are each at their lowest found, and apart, from runs that aren't among those timed here. Atoms count as bonded within 1.22 times the sum of their covalent radii plus 0.1 Å, and hollows of different stacking aren't told apart.", "search": "The learned potential PET-MAD began 18 scans and 40 guesses with the bonds half made, and refined the lowest, which it also tried at 24 other places. Another learned potential climbed from 32 copies of the lowest tops. DFT tried 1 of the lowest paths, and a lower one may exist. Moves between sites and conformers are taken to be faster than the step. One calculator jumped between all these structures, which is the likely cause of any warning on its trajectory's energy.", "known_errors": ["Against 15 barriers of small molecules on Ru, Rh, Ir and NiAl, derived from measurements (three are those of functionals that match molecular beams, one of them RPBE), the mean absolute error was 0.41 eV (46% of the mean size) in rev-vdW-DF2, 0.50 (55%) in r²SCAN+rVV10, 0.35 (39%) in optB88-vdW and 0.16 (18%) in RPBE. On average rev-vdW-DF2 put the 7 from the gas 0.56 eV (77%) too low, the 5 splittings on the surface 0.29 eV (31%) too low and the 3 recombinations 0.28 eV (22%) too high. In rev-vdW-DF2, 29 differences between them of over 0.2 eV (0.87 on average) were 58% off, and 86% had the right sign. So rev-vdW-DF2 missed our pass mark (0.2 eV and 25%, with differences under 50% off and 85% right in sign). RPBE met it. Trends between faces are barely tested. No measured case had a halogen, a precursor or a large ligand, or was on Mo or a silicide.", "A random 162 steps were searched again on PET-MAD alone, about three times as hard and from another seed. In rev-vdW-DF2 its top was over 0.1 eV lower (about 14% of a typical barrier) in 24, and that much higher in 11. Only 10 of the lower ones were converged saddles that lead to the products, and those were at most 0.5 eV lower.", "As a test of the program alone, VASP made r²SCAN+rVV10 single points on the same structures for 1099 steps of smaller fragments without spin. Its barriers differed from our DFT code's by a mean 0.004 eV (0.6% of their mean size), and by at most 0.03."], "outcome": "The top is a saddle that was converged on DFT's forces, with a negative curvature along its mode. DFT relaxations from its two sides gave the structures before and after it. Those could stop at 0.05 eV/Å, so either may be a shelf and no true minimum.", "top_above_the_reactants_eV": {"rev-vdW-DF2": 0.51, "r²SCAN+rVV10": 0.55, "optB88-vdW": 0.51, "RPBE": 0.5, "range": "0.05 eV, 10% of their mean size (0.04 eV without RPBE)"}, "reaction_energy_eV": {"rev-vdW-DF2": -0.2, "r²SCAN+rVV10": -0.25, "optB88-vdW": -0.2, "RPBE": -0.16, "range": "0.09 eV, 44% of their mean size (0.05 eV without RPBE)", "signs": "agree"}, "rates": {"about": "By transition-state theory, at kT/h over the highest in free energy of the top and the two sides, with no tunnelling, diffusion or count of equivalent paths. Where two fragments meet, a constant is per site, and is to be multiplied by both coverages. The adsorbate's atoms vibrate harmonically on a rigid slab, with imaginary modes and those under 50 cm⁻¹ raised to that, which understates the entropy of what is loosely bound.", "°C": [200, 300, 400], "forward": {"rev-vdW-DF2_zero_point_change_to_the_top_eV": -0.08, "rev-vdW-DF2_prefactor_over_the_top_at_300_°C_per_s": "1.7e+11", "log10_rate_constant_per_s": {"rev-vdW-DF2": [6.6, 7.4, 7.9], "r²SCAN+rVV10": [6.3, 7.1, 7.7], "optB88-vdW": [6.7, 7.4, 8.0], "RPBE": [6.7, 7.5, 8.0], "range": [0.4, 0.4, 0.3], "range_without_RPBE": [0.4, 0.3, 0.3]}}, "backward": {"rev-vdW-DF2_zero_point_change_to_the_top_eV": -0.08, "rev-vdW-DF2_prefactor_over_the_top_at_300_°C_per_s": "5.0e+12", "log10_rate_constant_per_s": {"rev-vdW-DF2": [5.9, 7.1, 8.0], "r²SCAN+rVV10": [5.1, 6.4, 7.3], "optB88-vdW": [5.9, 7.1, 8.0], "RPBE": [6.4, 7.5, 8.3], "range": [1.3, 1.1, 1.0], "range_without_RPBE": [0.8, 0.7, 0.7]}}}, "in_rev-vdW-DF2": {"apart": {"NH3*": "N to 1 Rh", "O*": "O to 4 Rh", "NH2*": "N to 2 Rh", "OH*": "O to 2 Rh"}, "along_the_path": {"before": {"eV_against_the_top_on_the_structures_mesh": -0.54, "parting_N1–H2_Å": 1.03, "forming_H2–O5_Å": 2.0, "bonded": "N to 1 Rh; O to 2 Rh"}, "top": {"eV_against_the_top_on_the_structures_mesh": 0.0, "parting_N1–H2_Å": 1.54, "forming_H2–O5_Å": 1.07, "bonded": "N to 1 Rh; O to 2 Rh"}, "after": {"eV_against_the_top_on_the_structures_mesh": 0.0, "parting_N1–H2_Å": 1.63, "forming_H2–O5_Å": 1.04, "bonded": "N to 1 Rh; O to 2 Rh"}}, "at_the_top": {"bonds_to_the_slab_Å": {"N1–Rh(s)": [2.03], "O5–Rh(s)": [2.02, 2.02]}, "own_bonds_Å": {"N1–H3": 1.02, "N1–H4": 1.03, "H2–O5": 1.07}, "bader_charge_e": -0.68, "bader_charges_e": {"N1": -1.02, "H2": 0.57, "H3": 0.35, "H4": 0.35, "O5": -0.95}, "work_function_eV": {"clean": 5.37, "with_it": 5.13}, "d_band_centre_of_the_bonded_atoms_when_clean_eV": -1.69, "largest_move_of_a_slab_atom_Å": 0.11, "wavenumbers_cm-1": "108i 107 172 316 391 455 481 696 720 1127 1207 1476 1866 3331 3425", "structure_Å": "N1 0.00 0.00 2.04; H2 1.39 0.67 1.90; H3 -0.80 0.50 2.44; H4 0.12 -0.86 2.59; O5 2.37 0.87 1.54; Rh(s) -0.23 -0.46 0.08; Rh(s) 2.48 2.28 0.10; Rh(s) 2.53 -0.51 0.07"}}, "run_times": ["a search for a fragment's poses with the learned potential PET-MAD (84 atoms): 119 s on 16 vCPUs (AMD EPYC).", "a search for a step's saddles with the learned potential PET-MAD (85 atoms): 1,715 s on 16 vCPUs (Intel Xeon).", "rev-vdW-DF2 search for a saddle and its ends in our DFT code, with the learned potential PET-MAD choosing the steps (85 atoms): 435 s on 16 vCPUs (AMD EPYC).", "rev-vdW-DF2 relaxation of a slab in our DFT code (80 atoms): 67 s on 16 vCPUs (Intel Xeon).", "rev-vdW-DF2 single point on a slab in our DFT code, with a search for lower electronic states, 3 runs (80 to 85 atoms): 26 to 531 s each on 16 vCPUs (AMD EPYC).", "r²SCAN+rVV10 single point on a slab in our DFT code, with a search for lower electronic states, 2 runs (80 to 85 atoms): 189 to 309 s each on 16 vCPUs (AMD EPYC, Intel Xeon).", "optB88-vdW single point on a slab in our DFT code, with a search for lower electronic states, 2 runs (80 to 85 atoms): 98 to 108 s each on 16 vCPUs (Intel Xeon).", "RPBE single point on a slab in our DFT code, with a search for lower electronic states, 2 runs (80 to 85 atoms): 41 to 118 s each on 16 vCPUs (Intel Xeon).", "searches for saddles and their ends with a learned potential, and not DFT (85 atoms): 7 s on one shared H100.", "rev-vdW-DF2 force constants of an adsorbate by finite differences in our DFT code (85 atoms): 444 s on 16 vCPUs (AMD EPYC)."]}